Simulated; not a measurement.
{"formula": "LiSrP", "space_group": "P-6m2", "property": "spin–orbit splittings at the band edges", "method": {"name": "r²SCAN with spin–orbit coupling", "program": "dft", "known_error": "In our tests on 11 semiconductors with no atom heavier than tellurium, r²SCAN's split-off energies were typically 5% under the measured ones (in Carrier and Wei, arXiv:cond-mat/0403409), while its gaps are usually too narrow, and its spin splittings have had only one test against measurement (Sakano et al., arXiv:1205.3005)."}, "notes": ["The bands, and so the gap, were made self-consistent with spin–orbit coupling, with no atom moved.", "Coordinates of k are in the reciprocal axes of the conventional cell.", "The remaining notes are on the crystal's structure and ground state.", "A real form can lie above another if it is made at high pressure or temperature. DFT can also misrank two forms, as r²SCAN puts rutile above anatase, and hcp Co above bcc.", "The gap in r²SCAN is typically 20 to 30% too narrow, by our tests."], "caution": "The crystal's structure or ground state is in some doubt; see the notes after the results.", "values": {"r²SCAN_gap_without_the_coupling_eV": 1.16, "r²SCAN_gap_with_the_coupling_eV": 1.15, "valence_top_at": "A", "conduction_bottom_at": "near k = (0.49, 0.01, 0.5)", "valence_spin_splitting_meV": 0, "valence_spin_splitting_coefficient_α_eV_Å": "under 0.05", "conduction_spin_splitting_meV": 3, "conduction_spin_splitting_coefficient_α_eV_Å": 0.08}, "structure": {"cell": {"a": 4.283, "c": 4.25}, "sites": [["Li", "1a", 0, 0, 0], ["Sr", "1d", "1/3", "2/3", 0.5], ["P", "1e", "2/3", "1/3", 0]], "relaxed_in": "r²SCAN", "starting_structure": "a calculated one from the Materials Project"}, "ground_state": {"method": "r²SCAN", "program": "dft", "energy_above_hull_meV_per_atom": 89, "magnetic_order": "none"}, "notes_on_the_results": {"notes": ["Without the coupling, neither edge is a threefold level that lies clear of the other bands, so no split-off energy is given.", "Spins at the valence edge: the band's two branches lie within 1 meV of each other. Near A they have no splitting that is linear in k, or one with a coefficient under 0.05 eV Å. The fit gives about 0.008, which is too small to be resolved here.", "Spins at the conduction edge: the band's two branches lie 2.5 meV apart. The edge lies 0.016 Å⁻¹ from L, where time reversal makes them meet, and under 1 meV lower than the band there. Near L they part by 2αk, with a linear coefficient α of 0.08 eV Å across [2 1 0] and next to nothing along it. The spins circle round the point at right angles to k, in Rashba's pattern. Their component along any one axis makes up at most 51% of their squared length, with each direction of k weighted by its splitting squared. Rashba's pattern makes up 100% of the spins' squared length, with the same weights.", "The remaining notes are on the crystal's structure and ground state.", "The crystal lies 89 meV per atom above another structure of this formula, one from the Materials Project in space group P6_3/mmc."]}, "run_times": {"this_property": ["r²SCAN+SOC single point with band energies (3 atoms, 162 k-points, with a search for the band edges over many further k-points): 11 s on 4 vCPUs (AMD EPYC)."]}}